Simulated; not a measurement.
{"material": "amorphous Al₆₀Si₃₂B₈ oxynitride with 50% N", "nominal_atomic_percent": {"Al": 25.77, "B": 3.44, "N": 28.52, "O": 28.52, "Si": 13.75}, "how_its_cells_were_made": "The learned potential PET-MAD-S 1.6 cooled 6 melts of about 99 atoms (starting temperature 3900 to 4300 K) at 110 to 120 K/ps, with its pressure corrected to DFT's, to 45% of their starting temperature, and then to 300 K in a few ps. VASP, in r²SCAN+rVV10 without spin, then relaxed each glass's atoms and volume at 0 K. Springs kept the hot anions from pairing. So fast a quench leaves more disorder than a real glass has, and the composition may really crystallise or unmix.", "caution": "Some of these results are doubtful; see the notes after them.", "cell": "Number 4 of 6. One cell's values scatter about the glass's.", "atoms_in_the_cell": {"Al": 25, "B": 3, "N": 28, "O": 28, "Si": 14}, "structure": {"method": "A learned potential's quench, last relaxed in r²SCAN+rVV10 by our DFT code.", "cubic_cell_side_angstrom": 10.401, "positions_angstrom": {"Al": [[4.73, 0.67, 5.17], [4.42, 7.33, 9.82], [3.01, 2.47, 3.67], [1.15, 0.53, 0.74], [10.32, 9.09, 7.06], [0.09, 6.02, 2.76], [8.55, 3.82, 8.35], [3.36, 2.77, 6.74], [9.29, 5.14, 0.5], [10.05, 9.27, 2.39], [7.18, 9.97, 3.6], [4.57, 3.0, 0.76], [6.12, 5.43, 5.49], [5.54, 1.12, 2.31], [3.9, 8.08, 4.93], [9.87, 1.31, 3.43], [0.96, 7.74, 4.75], [4.82, 9.32, 7.57], [0.28, 2.53, 9.33], [4.38, 0.06, 10.35], [1.36, 6.52, 10.28], [3.73, 7.05, 2.16], [9.16, 6.32, 6.7], [6.52, 2.09, 7.34], [5.08, 4.26, 3.02]], "B": [[0.76, 4.98, 8.17], [2.79, 3.76, 9.24], [8.69, 3.9, 2.85]], "N": [[1.54, 9.03, 7.96], [2.18, 1.27, 6.86], [2.92, 0.75, 4.19], [8.94, 5.09, 2.37], [3.85, 0.06, 8.68], [3.7, 5.52, 3.16], [9.04, 8.87, 8.51], [6.32, 4.08, 4.3], [6.56, 8.73, 7.26], [1.42, 3.88, 8.74], [0.08, 7.75, 3.13], [8.52, 2.64, 3.28], [2.95, 3.6, 5.13], [3.87, 3.57, 8.36], [7.83, 2.32, 5.99], [0.11, 1.6, 5.11], [0.91, 0.24, 2.59], [3.0, 3.69, 0.26], [4.41, 2.58, 2.55], [4.32, 9.51, 5.87], [6.25, 1.14, 4.06], [6.73, 3.65, 8.29], [6.0, 9.73, 2.19], [9.82, 5.09, 7.75], [3.1, 8.45, 3.25], [0.81, 5.24, 1.08], [7.57, 6.36, 6.05], [5.53, 7.01, 1.26]], "O": [[10.21, 9.55, 0.57], [1.26, 0.91, 9.37], [9.28, 3.61, 9.96], [4.97, 1.92, 6.42], [5.33, 8.92, 10.13], [5.76, 4.31, 1.24], [7.49, 8.76, 4.72], [5.25, 5.72, 9.46], [0.73, 2.37, 0.81], [0.99, 9.53, 5.39], [7.88, 8.45, 0.61], [5.34, 1.42, 0.49], [1.79, 3.54, 2.87], [2.5, 7.3, 5.91], [10.26, 7.53, 6.19], [9.03, 10.37, 6.64], [2.94, 7.16, 0.44], [10.05, 7.06, 10.31], [5.03, 5.26, 6.81], [9.6, 2.26, 7.87], [7.71, 5.72, 10.34], [2.98, 0.01, 1.2], [8.79, 10.35, 3.0], [5.42, 7.13, 5.03], [7.06, 0.7, 8.29], [1.62, 6.32, 8.41], [1.12, 5.71, 4.24], [3.88, 7.7, 8.17]], "Si": [[1.55, 0.68, 5.41], [6.78, 7.83, 5.8], [6.32, 8.56, 1.06], [7.16, 2.6, 4.45], [2.35, 7.62, 7.54], [2.53, 10.03, 2.87], [9.25, 8.48, 10.1], [5.29, 4.51, 8.18], [1.6, 3.74, 1.23], [2.47, 4.82, 4.1], [7.79, 9.76, 7.77], [2.27, 0.2, 8.18], [9.32, 1.63, 6.34], [6.23, 5.65, 0.45]]}}, "density": {"method": "The volume that VASP's r²SCAN+rVV10 gave after the learned potential's quench.", "known_error": "It was 4% from the measured density (root mean square) in 45 oxide glasses and dense films.", "g_per_cm3": 2.86}, "thermal_conductivity": {"method": "Calculated by the harmonic theory of Allen and Feldman, in r²SCAN+rVV10 without spin, by our plane-wave PAW DFT code. That relaxed the cell's atoms again at its volume, to 0.003 eV/Å, and found its force constants by perturbation theory, at 500 eV and Γ. They were interpolated to 4×4×4 wavevectors, with the long-ranged forces of the Born charges. A mode's diffusivity sums its couplings to the others by the heat flux, and we gave that sum's delta function a Gaussian's standard deviation of 1.7 meV, which is four spacings of the lower half of the modes. The modes have Bose–Einstein statistics, and the structure is frozen at every temperature. Anharmonicity, the long free paths of sound waves, any electrons' heat and a film's interfaces are left out.", "known_error": "It usually reads low, and it failed its check on films. For about 55 bulk oxide glasses at room temperature, it gave a median 0.8 of the measured value, and 0.65 to 1.1 for eight in ten. About a quarter of those were measured as diffusivities, which we multiplied by our own heat capacities. For 19 oxide and nitride films the median was 0.8 too, but that range was 0.5 to 1.6, and it predicted the changes between one laboratory's films no better than assuming none. In–Zn and In–Ga–Zn oxides read 0.45 to 0.75, and no oxide of Hf or Zr could be checked. Other temperatures are nearly unchecked, and the cold values can be much lower still, as Si₃N₄'s was at 100 K.", "cautions": ["Some of these results are doubtful; see the notes after them."], "at_300_k_w_per_m_k": 1.32, "along_x_y_and_z_at_300_k_w_per_m_k": [1.26, 1.34, 1.35], "by_temperature_w_per_m_k": {"100 K": 0.51, "150 K": 0.807, "200 K": 1.03, "250 K": 1.2, "300 K": 1.32, "400 K": 1.48, "500 K": 1.57, "600 K": 1.63}, "notes_on_the_results": {"cautions": ["In this cell, halving or doubling the Gaussian changes the value at 100 K by 12%."]}}, "dielectric_response": {"method": "Perturbation theory in r²SCAN+rVV10 by our DFT code, on a shifted 2×2×2 mesh, with the ions' part from the harmonic modes at Γ. One soft mode can dominate that part in a cell.", "known_error": "These weren't themselves checked against measurements. In 356 oxide cells both constants were a median 2% above those of a method in VASP, whose static constant erred by about 25% against measured oxides. That one was 1.6 to 1.8 times too high for five of nine films with much La or Zr, and only 0.4 to 0.6 of the four highest measured constants, those of Nb₂O₅, SrTa₂O₆, LaLuO₃ and a bismuth borate.", "electronic_dielectric_constant": 3.31, "static_dielectric_constant": 7.5, "mean_born_charges_e": {"Al": 2.72, "B": 1.92, "N": -2.25, "O": -1.97, "Si": 3.19}}, "notes_on_the_results": {"caution": ["In this cell, as last relaxed in r²SCAN+rVV10 by our DFT code, boron has only two neighbours within 2 Å at 1 of 3 sites. The learned potential's fast quench often leaves such atoms, which a real glass needn't have. In r²SCAN+rVV10, cells with them typically have a harmonic mode at 1,800 to 2,100 cm⁻¹, which cells without them lack."]}, "run_times": ["r²SCAN+rVV10 relaxation, perturbation theory with a field and Allen–Feldman sums in our DFT code (98 atoms): 324 s on 16 vCPUs (AMD EPYC)."]}